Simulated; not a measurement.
{"film": "amorphous In–Ga–Zn oxide (In:Ga:Zn = 5:1:6)", "defect": "one H in an oxygen vacancy", "method": "Plane-wave PAW DFT in VASP 6.6.1, with the potentials In_d, Ga_d_GW, Zn, O and H, at 450 eV, in a periodic amorphous cell of about 72 metal atoms, made self-consistent at the one k-point (¼, ¼, ¼). Each run begins with a rough one in PBEsol, which in a charged cell gives a BRMIX warning, as it starts from neutral atoms. Every run is a single point at a structure that r²SCAN relaxed in our DFT code, in a cell that a learned potential had quenched. A defect's structure is a minimum from a search about one site. It needn't be the lowest there, nor its charge the stable one. The cell has one defect for about 100 O, and a uniform background cancels any charge. Its O are matched to the perfect film's by the least movement, which also names any vacant site, and a distance from the defect is from the nearest of that site and its H. r²SCAN and LAK are meta-GGAs, and HSE06 is a screened hybrid. A shift is a core electron's binding energy, as XPS sees it, less its element's mean in the perfect cell. An initial-state shift has no hole, and is that of the depth of r²SCAN's 1s level, for the metals too. A shift with the hole comes from the cost in total energy of taking an electron from one atom's O 1s, In 3d, Ga 2p or Zn 2p shell and out of the cell, while the valence electrons relax, without spin, and the atoms and the other core electrons are held. That cost less the 1s level's depth is set against its mean over eight O, or two atoms of that metal, drawn at random from the perfect cell, and the difference is added to the initial-state shift. A defect's cell is aligned with the perfect one on the levels of the half of the atoms that lie furthest from the defect. The atoms described are any hydroxyl's O, the nearest metal to any H on metal and, where electrons are trapped, the nearby metal or pair of metals whose spheres gain most s electrons in r²SCAN. Beside an H, those must also match the metals that hold the electrons in our DFT code. If that leaves no O or no metal, the most changed one is added, which is that within 4 Å whose 1s level the defect moves most, up or down. In, Ga and Zn count as bonded to O within 2.65, 2.35 and 2.5 Å, and to H within 2.45, 2.2 and 2.25, and H to O within 1.3.", "film's_making": "The film is modelled by 7 cubic, periodic and stoichiometric cells of 162 atoms, with no surface and no hydrogen of their own. A learned potential cooled each from a melt, at 10 K/ps from 1,900 to 700 K, at no pressure. 1 more of this film's cells was dropped for beginning to crystallise. r²SCAN relaxed the cells to zero pressure, though a cube keeps a shear stress of about 1 GPa, and aged them: it put a vacancy (neutral, and +2) or a proton at each O, or a hydride beside each metal atom, relaxed, undid that and relaxed again, and kept any form that was over 0.04 eV lower with no O–O or metal–metal bond. A wider search can still find lower ones. A sputtered or ALD film isn't made so, and its structure may differ.", "known_errors": "An initial-state shift can have the wrong sign beside a defect: in our first 450 or so defects, r²SCAN's hole added 0.4 to 1.0 eV at a hydroxyl, and took 0.3 to 1.0 eV from a metal with trapped electrons, 0.2 ± 0.1 from a hydride's metal and 0.1 ± 0.2 from an O beside a vacancy. Beside a charged defect that was alone, with no free carriers, the shifts would be roughly 0.2 eV higher for each positive charge and lower for each negative one, which can be 100% of them, and that isn't added. The few drawn atoms leave the zero of the shifts with a hole unsure by about 0.04 eV, or 8% of a shift of 0.5 eV. In five defects' cells, a cutoff of 600 eV or four k-points moved r²SCAN's shifts by at most 0.01 eV, or 2% of their mean size. Between gases, such shifts were within about 5% of those of PySCF with all electrons, though each metal had only two or three gases. No larger cell was tried, and no second code has repeated a film.", "lab_check": "Against hydroxyls' measured O 1s shifts in eight crystalline hydroxides and oxyhydroxides, r²SCAN's were 14% (0.16 eV) off on average, mostly too small, which passes our bar of 25%. LAK's and HSE06's were 12% off. In amorphous InGaZnO₄, ZnGa₂O₄ and ZnAl₂O₄, seven separations of O 1s from a metal's line, less the same in that metal's own oxide, were 92% (0.23 eV) off in r²SCAN, which misses that bar, though the sources themselves scatter by 0.1 to 0.3 eV. The shifts of metal–metal bonds in GaSe and InSe had the right sign and were 33% too small, but are too few for a test. No shift at a vacancy or a hydride was checked.", "series": "XPS shifts: single H atoms in oxygen vacancies in amorphous In–Ga–Zn oxide (In:Ga:Zn = 5:1:6)", "cell": {"name": "cell 1, site 149", "atoms_with_no_defect": "In30 Ga6 Zn36 O90", "side_Å": 12.66, "film's_density_g/cm³": 6.14}, "charge": "−1", "hydrogen_is": "H on metal", "metals_about_the_vacant_site_in_the_perfect_film": "In2Zn2", "atoms_within_4_Å_of_the_defect_or_described_below,_by_their_numbers_in_this_cell,_xyz_in_Å": "the vacant site: -2.51 -0.13 0.33; H 161: 0.00 0.00 0.00; In 25: -2.45 -0.17 -1.24; Zn 61: -0.33 0.30 1.53; Zn 40: 0.46 -1.53 -0.53; In 5: -4.18 0.35 1.09; O 143: -0.82 1.34 -1.67; In 13: -2.41 -2.53 1.01; O 82: 2.04 -0.52 -1.36; O 129: -1.39 -2.20 -0.79; In 26: 1.44 1.48 -1.60; O 91: -4.16 -1.70 1.79; O 92: -1.04 -1.38 2.27; Zn 58: -1.82 2.46 -0.38; O 121: -1.03 2.15 1.53; O 133: 1.37 0.34 2.54; O 113: 1.44 -2.40 0.94; O 141: -3.22 0.55 3.16; O 115: -3.45 2.00 -1.63; O 88: 1.90 2.39 0.32; O 109: -5.53 -0.14 -0.54; O 96: -4.62 2.45 0.93; O 85: -3.37 -1.38 -2.74; Zn 51: 3.06 -1.58 -0.02; Zn 50: 1.43 -1.58 2.71; Zn 42: 2.86 1.19 1.62; Zn 62: -5.55 -2.10 0.07; Zn 71: -2.25 2.26 3.06; O 101: -3.98 -3.47 -0.22; O 94: 1.06 -2.99 -2.00; Zn 63: 1.69 -1.32 -3.14; O 90: 1.02 0.83 -3.58; In 8: -2.13 -1.14 4.00", "about_this_form": ["A wider search in r²SCAN has since found a lower form at this site and charge.", "In r²SCAN this form's highest filled level lies over the conduction edge or within 0.3 eV of it, so in a larger cell the band may take its electrons.", "Its H is bonded as at charge +1, and metals nearby trap the two further electrons. Except in Ga-rich films with no In, such forms nearly always lie over their site's form at +1 in HSE06, even with the Fermi level at the conduction edge.", "The film doesn't go back once this defect is undone, so its changes include a lasting rearrangement."], "atoms": [{"line": "O 1s of atom 115", "is": "the most changed O within 4 Å", "neighbours_(and_how_many_O_each_metal_has)": "Zn at 1.93 Å (4 O), Zn at 2.10 Å (4 O), In at 2.13 Å (5 O), In at 2.42 Å (4 O)", "from_the_defect_Å": 3.05, "in_the_perfect_film": "Zn at 2.01 Å (4 O), Zn at 2.02 Å (4 O), Zn at 2.08 Å (5 O), In at 2.17 Å (5 O)", "moved_from_there_Å": 1.18, "initial-state_shift_in_r²SCAN_eV": -0.22, "of_which_the_change_from_the_perfect_film_eV": -0.64, "shift_with_the_hole_eV": {"r²SCAN": -0.5, "LAK": -0.52, "HSE06": -0.53}}, {"line": "Zn 2p of atom 61", "is": "the nearest metal to an H on metal", "neighbours": "O at 1.97, 1.98 and 1.98 Å; H at 1.59 Å; nearest metal Zn at 2.84 Å", "from_the_defect_Å": 1.59, "in_the_perfect_film": "O at 1.98, 2.02, 2.03, 2.10 and 2.25 Å; nearest metal Zn at 2.92 Å", "moved_from_there_Å": 0.31, "initial-state_shift_in_r²SCAN_eV": 0.32, "of_which_the_change_from_the_perfect_film_eV": 0.61, "shift_with_the_hole_eV": {"r²SCAN": -0.06, "LAK": -0.11, "HSE06": -0.1}}, {"line": "In 3d of atom 25", "is": "a metal with a share of the trapped electrons", "neighbours": "O at 2.14, 2.27, 2.34 and 2.42 Å; nearest metal Zn at 2.84 Å", "from_the_defect_Å": 1.57, "in_the_perfect_film": "O at 2.07, 2.08, 2.17, 2.17 and 2.23 Å; nearest metal Zn at 3.01 Å", "moved_from_there_Å": 0.68, "s_electrons_gained_in_r²SCAN": 0.16, "initial-state_shift_in_r²SCAN_eV": 0.63, "of_which_the_change_from_the_perfect_film_eV": 0.46, "shift_with_the_hole_eV": {"r²SCAN": -0.05, "LAK": -0.02, "HSE06": -0.1}}, {"line": "In 3d of atom 5", "is": "a metal with a share of the trapped electrons", "neighbours": "O at 2.15, 2.17, 2.18, 2.22 and 2.29 Å; nearest metal In at 2.94 Å", "from_the_defect_Å": 1.89, "in_the_perfect_film": "O at 2.06, 2.13, 2.16, 2.17, 2.17 and 2.28 Å; nearest metal Zn at 3.09 Å", "moved_from_there_Å": 0.16, "s_electrons_gained_in_r²SCAN": 0.06, "initial-state_shift_in_r²SCAN_eV": -0.04, "of_which_the_change_from_the_perfect_film_eV": 0.45, "shift_with_the_hole_eV": {"r²SCAN": -0.52, "LAK": -0.57, "HSE06": -0.6}}], "other_atoms_within_4_Å": {"columns": "the atom (and its neighbours), its distance from the defect in Å, its initial-state shift in r²SCAN, and the change in that from the perfect film, in eV", "rows": ["Zn 40 (4 O and 1 H, was 5 O) 1.68 0.02 0.22", "O 143 (In2Zn2) 2.30 0.10 0.24", "In 13 (5 O, was 6 O) 2.49 -0.03 0.20", "O 82 (InZn3) 2.51 -0.29 -0.02", "O 129 (In3Zn) 2.61 0.26 0.24", "In 26 (5 O) 2.61 0.10 0.28", "O 91 (In3Zn) 2.70 -0.41 -0.12", "O 92 (In2Zn, was In2Zn2) 2.73 -0.09 0.04", "Zn 58 (4 O) 2.78 0.37 0.38", "O 121 (InZn3) 2.83 0.52 0.20", "O 133 (Zn4) 2.91 0.03 0.16", "O 113 (Zn4) 2.95 -0.09 0.01", "O 141 (In3Zn) 3.00 0.44 0.04", "O 88 (In2Zn2) 3.07 0.18 0.11", "O 109 (InZn3, was In2Zn2) 3.14 -0.28 -0.16", "O 96 (In4, was In3Zn) 3.39 -0.28 -0.28", "O 85 (In2Zn2) 3.42 0.10 -0.05", "Zn 51 (4 O) 3.44 0.03 -0.02", "Zn 50 (4 O, was 5 O) 3.45 -0.12 0.14", "Zn 42 (4 O) 3.50 -0.17 0.02", "Zn 62 (5 O, was 4 O) 3.63 0.00 -0.54", "Zn 71 (4 O) 3.64 0.13 0.13", "O 101 (InZn3) 3.69 -0.08 -0.08", "O 94 (In2Zn2) 3.75 -0.35 -0.10", "Zn 63 (5 O, was 4 O) 3.80 -0.21 -0.13", "O 90 (In2Zn2, was In2Zn) 3.82 -0.18 0.03", "In 8 (5 O) 3.82 0.40 0.12"]}, "initial-state_shifts_in_r²SCAN_of_the_cell's_89_O": {"mean_change_from_the_perfect_film_of_the_17_within_4_Å_eV": -0.02, "greatest_eV": {"here": 1.11, "at_the_same_sites_in_the_perfect_film": 1.07}, "number_over_+0.8_eV": {"here": 2, "at_the_same_sites_in_the_perfect_film": 1}}, "rough_addition_to_the_shifts_beside_the_defect_if_it_were_alone,_with_no_background_or_free_carriers,_as_a_point_charge_in_the_film's_calculated_static_permittivity_eV": -0.2, "mean_seconds_for_one_hole_on_16_vCPUs,_with_the_last_two_starting_from_r²SCAN's_orbitals": {"the start in PBEsol": 331, "r²SCAN": 543, "LAK": 604, "HSE06": 3252}, "run_times": ["r²SCAN ground state, with core levels and field gradients, in VASP, 2 runs (162 atoms): 495 to 756 s each on 16 vCPUs (AMD EPYC).", "single points with a core hole in r²SCAN, then LAK, then HSE06, in VASP, 4 runs (162 atoms): 3,363 to 5,442 s each on 16 vCPUs (AMD EPYC, Intel Xeon).", "LAK ground state, with core levels and field gradients, in VASP (162 atoms): 700 s on 16 vCPUs (AMD EPYC).", "HSE06 ground state, with core levels and field gradients, in VASP (162 atoms): 2,396 s on 16 vCPUs (AMD EPYC)."]}